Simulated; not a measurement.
{"formula": "Y6PtTe2", "space_group": "P-62m", "property": "Bader charges", "method": {"name": "r²SCAN+rVV10, with Bader's analysis of the density", "program": "our DFT code", "known_error": "In our tests on over 100 crystals, our DFT code's and VASP's mean charges of an element differed by 0.01 e in the median, and by about 0.3 e at most, in perchlorates, where our DFT code's match a calculation with all the electrons."}, "notes": ["Sites are numbered by element in the order of the structure's list, and are given only where an element's atoms differ by 0.05 e or more.", "A Bader charge is not an oxidation state: in a salt it's usually smaller, and in an alloy it also counts how the atoms share the space.", "Our own script averages the atoms' charges, and gives any maximum of the density on a bond between two like atoms of a non-metal or metalloid to those atoms.", "Electrons between the atoms, as in an electride, count as an atom's unless the density has a maximum there.", "The values leave out spin–orbit coupling."], "caution": "The crystal's structure or ground state is in some doubt; see the notes after the results.", "values": {"mean_charges_e": {"Y": 1.13, "Pt": -3.01, "Te": -1.88}, "charges_of_unlike_sites_e": {"Y1": 0.99, "Y2": 1.26}, "mean_basin_volumes_Å3": {"Y": 20.9, "Pt": 37.3, "Te": 39.7}}, "structure": {"cell": {"a": 8.37, "c": 3.993}, "sites": [["Y", "3f", 0.3999, 0, 0], ["Y", "3g", 0.7563, 0, 0.5], ["Pt", "1a", 0, 0, 0], ["Te", "2d", "1/3", "2/3", 0.5]], "relaxed_in": "r²SCAN+rVV10", "starting_structure": "a calculated one from the Alexandria database"}, "ground_state": {"method": "r²SCAN+rVV10", "program": "our DFT code", "energy_above_hull_meV_per_atom": 30, "magnetic_order": "ferromagnetic", "kind_of_order_is_decided_in_this_method": false}, "notes_on_the_results": {"notes": ["The remaining notes are on the crystal's structure and ground state.", "Another structure of this formula, one built by analogy with a form of Y₆PdTe₂, in space group Pnma, lies 30 meV per atom below the crystal.", "The magnetic order is undecided, since a rougher run with opposed spins, which are slight within the atomic spheres, ended near or below parallel spins and wasn't followed up. DFT often gives a metal weak moments that the real one lacks, so this one's may not be real."]}, "run_times": {"this_property": ["Our DFT code, r²SCAN+rVV10 single point with Bader charges (9 atoms, 468 k-points, spin-polarised): 52 s on 16 vCPUs (AMD EPYC)."]}}